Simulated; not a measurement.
{"material": "amorphous Al₀.₉Ge₀.₁O₁.₅₅ on GaN", "family": "amorphous insulators on GaN and silicon carbide", "design": {"channel": "GaN", "host": "Al", "guest": "Ge", "share": 0.1, "nitrogen": 0}, "what": "one cell of amorphous Al₀.₉Ge₀.₁O₁.₅₅", "formula": "Al44Ge5O76", "method": "Quenched from the melt with the learned potential PET-MAD, which also gave the vibrations, and relaxed with its cell in r²SCAN (our DFT code). The gap with vibrations is from one snapshot, so its difference from the gap at rest is noisy. A gap is at Γ. It passes over one filled level for every 20 anions, and up to as many empty ones that are spread over fewer than ten atoms. Our DFT code is version 0.2.0, and VASP is version 6.6.1, in our patched build r10. PET-MAD gives forces in two ways, as the gradient of its energy and by a quicker direct prediction, which needn't agree with it. This cell was quenched with the gradient, and the glasses in the method's own check against measurements with the direct forces. The optical permittivity is from r²SCAN in VASP.", "check_against_measurements": {"summary": "Barriers for holes were compared with 18 photoemission values from three groups, mostly of simple oxides on GaN. A change of insulator within one group's values was 0.63 eV off, against 1.03 eV for predicting no change, but among the metal oxides alone it was hardly better than predicting no change. Barriers for electrons failed the same check (1.6 eV off, no better than no change), and oxynitrides, the interface's own dipole and the other properties are unchecked.", "properties": {"barrier for holes": {"bar": "missed, with an error in a change of 0.63 eV, where 0.5 was allowed and predicting no change gives 1.03", "least_change_taken_as_resolved": "0.65 eV"}}, "failed": {"barrier for electrons": "an error in a change of 1.63 eV, against a bar of 0.50 and 1.60 for predicting no change"}}, "known_limit": "Against 12 measured cases on GaN and SiC, ten of this method's conduction edges were within about 0.8 eV, as often high as low. MgO's was about 3 eV too low, and that of an oxide of Al and Ti 1.5 eV too high. So a change in the barrier for electrons between insulators was no better than predicting none.", "caveats": ["By our own rule, a cell is partly crystallised if its cations' strongest Bragg peak is over half a perfect crystal's. Glassy ones have 0.15 to 0.4 of it, and some lie between.", "The hybrid's gaps of these glasses can miss those of real films by about 2 eV either way. Silica's is 9.9 eV against a measured 8.9 (Afanas'ev and Stesmans, 2000), and MgO's barriers on GaN are 2.3 eV for holes and 0.1 for electrons, against a measured 1.2 and 2.8 (Supardan and colleagues, 2019)."], "quench_ps": 14.4, "partly_crystallised": false, "density_g_cm3": 3.262, "optical_permittivity_zz": 2.804, "gap_ev": {"r2scan": 4.189, "hse06": 5.33, "dielectric_dependent_pbe0": 7.19, "dielectric_dependent_pbe0_with_vibrations": 6.822}, "cations": {"Al": {"anions_around": 4.545, "median_bond_angstrom": 1.807}, "Ge": {"anions_around": 4.2, "median_bond_angstrom": 1.775}}, "largest_force_left_ev_angstrom": 0.036, "structure_from_learned_potential": {"lattice_angstrom": [[11.204, 0.0, 0.0], [0.0, 11.204, 0.0], [0.0, 0.0, 11.204]], "sites_fractional": [["O", 0.7402, 0.6751, 0.3695], ["O", 0.924, 0.5296, 0.6295], ["O", 0.2771, 0.2698, 0.4263], ["O", 0.4789, 0.9773, 0.7306], ["Al", 0.6954, 0.6113, 0.2235], ["O", 0.2172, 0.5538, 0.0045], ["Al", 0.4452, 0.4274, 0.9267], ["O", 0.6705, 0.9822, 0.2669], ["Al", 0.5526, 0.222, 0.9698], ["O", 0.22, 0.9512, 0.7112], ["O", 0.4346, 0.4719, 0.0845], ["O", 0.4433, 0.7106, 0.0145], ["Al", 0.159, 0.953, 0.9659], ["O", 0.88, 0.3057, 0.2533], ["Al", 0.8096, 0.1052, 0.9333], ["O", 0.4433, 0.9407, 0.1908], ["Al", 0.6687, 0.4196, 0.7609], ["Al", 0.5938, 0.7382, 0.9733], ["Al", 0.6483, 0.7476, 0.4861], ["Al", 0.4509, 0.1131, 0.2309], ["Al", 0.4099, 0.7744, 0.4785], ["Ge", 0.8267, 0.5444, 0.9977], ["Al", 0.6064, 0.9825, 0.8208], ["Al", 0.2738, 0.4892, 0.1389], ["O", 0.8822, 0.8606, 0.2259], ["Al", 0.7708, 0.372, 0.3431], ["Al", 0.2291, 0.986, 0.5546], ["O", 0.293, 0.1271, 0.2121], ["Al", 0.4393, 0.4345, 0.6054], ["O", 0.1631, 0.1191, 0.9299], ["O", 0.3731, 0.9234, 0.5119], ["Al", 0.4509, 0.9668, 0.0357], ["O", 0.154, 0.5348, 0.5166], ["O", 0.231, 0.3327, 0.121], ["O", 0.3866, 0.2792, 0.9383], ["O", 0.6199, 0.0775, 0.5873], ["Al", 0.9098, 0.9984, 0.1291], ["Al", 0.2186, 0.5023, 0.6622], ["O", 0.7598, 0.8907, 0.484], ["O", 0.8688, 0.7327, 0.8012], ["O", 0.2061, 0.8936, 0.2685], ["O", 0.093, 0.2299, 0.6891], ["Al", 0.8504, 0.6177, 0.4905], ["Al", 0.0899, 0.8624, 0.6927], ["O", 0.4685, 0.1161, 0.4], ["O", 0.9619, 0.2783, 0.4896], ["O", 0.9736, 0.6889, 0.4169], ["O", 0.2144, 0.7955, 0.0217], ["O", 0.4646, 0.2884, 0.2612], ["O", 0.6038, 0.7474, 0.1583], ["O", 0.7476, 0.6832, 0.5947], ["Al", 0.1619, 0.0396, 0.2282], ["Al", 0.4668, 0.6438, 0.1538], ["O", 0.7502, 0.3303, 0.6524], ["O", 0.0681, 0.7097, 0.6639], ["O", 0.9058, 0.0608, 0.3065], ["O", 0.281, 0.6928, 0.4295], ["O", 0.6806, 0.6047, 0.0162], ["O", 0.1191, 0.5241, 0.7765], ["Ge", 0.8012, 0.9704, 0.6146], ["O", 0.7697, 0.5255, 0.816], ["Al", 0.5513, 0.4015, 0.1867], ["Al", 0.9799, 0.6127, 0.7569], ["Ge", 0.2031, 0.7669, 0.1775], ["O", 0.8536, 0.9537, 0.9726], ["Al", 0.1112, 0.7058, 0.5046], ["O", 0.8497, 0.3929, 0.0127], ["O", 0.7406, 0.9311, 0.7554], ["Al", 0.2403, 0.2483, 0.9887], ["O", 0.8221, 0.4698, 0.4474], ["O", 0.8475, 0.6183, 0.1596], ["O", 0.6984, 0.2584, 0.4103], ["O", 0.0795, 0.6813, 0.2017], ["O", 0.5784, 0.3567, 0.8722], ["O", 0.3948, 0.5516, 0.8535], ["O", 0.6549, 0.1214, 0.8867], ["Ge", 0.2803, 0.5318, 0.4163], ["O", 0.5161, 0.7304, 0.5864], ["Al", 0.9578, 0.2042, 0.3394], ["Al", 0.902, 0.8835, 0.8375], ["Al", 0.665, 0.2289, 0.5558], ["Al", 0.3491, 0.9132, 0.7897], ["O", 0.1256, 0.1004, 0.5165], ["O", 0.5152, 0.2951, 0.5609], ["O", 0.2295, 0.455, 0.2896], ["Al", 0.5689, 0.8716, 0.2498], ["Al", 0.8017, 0.9489, 0.3358], ["O", 0.3276, 0.9652, 0.9381], ["Al", 0.8773, 0.3915, 0.5714], ["O", 0.3492, 0.7573, 0.797], ["O", 0.5727, 0.9003, 0.9542], ["Al", 0.4395, 0.2815, 0.418], ["O", 0.3339, 0.1174, 0.6038], ["O", 0.0987, 0.182, 0.2798], ["O", 0.4913, 0.1142, 0.0699], ["Al", 0.2273, 0.2317, 0.5778], ["Al", 0.7902, 0.2978, 0.119], ["O", 0.5327, 0.7979, 0.3823], ["Al", 0.7342, 0.6663, 0.7507], ["O", 0.9453, 0.9338, 0.6786], ["O", 0.3523, 0.5763, 0.6334], ["Al", 0.9961, 0.1543, 0.5882], ["O", 0.915, 0.1581, 0.8356], ["O", 0.6302, 0.2946, 0.0885], ["Ge", 0.4676, 0.0514, 0.5527], ["O", 0.0614, 0.8826, 0.8584], ["Al", 0.3119, 0.6757, 0.9322], ["O", 0.1176, 0.3321, 0.9196], ["O", 0.5983, 0.7112, 0.8134], ["O", 0.9699, 0.5748, 0.9274], ["Al", 0.1008, 0.4855, 0.9262], ["O", 0.5595, 0.5042, 0.6834], ["O", 0.8366, 0.1456, 0.0826], ["Al", 0.9381, 0.7132, 0.2524], ["Al", 0.2312, 0.2728, 0.2711], ["O", 0.3156, 0.6506, 0.1985], ["O", 0.4153, 0.4568, 0.446], ["O", 0.2922, 0.3626, 0.648], ["Al", 0.0601, 0.2058, 0.8425], ["O", 0.0708, 0.9949, 0.1026], ["O", 0.5413, 0.5552, 0.2554], ["O", 0.7079, 0.441, 0.2214], ["O", 0.1353, 0.8613, 0.5272], ["O", 0.8432, 0.1136, 0.5767], ["Al", 0.4654, 0.6475, 0.7277]]}, "structure_after_r2scan": {"lattice_angstrom": [[11.191, 0.049, 0.042], [0.049, 11.202, -0.287], [0.042, -0.287, 11.242]], "sites_fractional": [["O", 0.7414, 0.6705, 0.3719], ["O", 0.925, 0.5289, 0.6322], ["O", 0.2762, 0.2735, 0.424], ["O", 0.4804, 0.976, 0.7453], ["Al", 0.6927, 0.6113, 0.2252], ["O", 0.2181, 0.5521, 0.0043], ["Al", 0.4407, 0.4253, 0.923], ["O", 0.6758, 0.9829, 0.2722], ["Al", 0.5492, 0.2204, 0.9658], ["O", 0.2249, 0.9517, 0.7115], ["O", 0.4322, 0.473, 0.082], ["O", 0.443, 0.7123, 0.0161], ["Al", 0.1581, 0.954, 0.9689], ["O", 0.876, 0.3111, 0.255], ["Al", 0.81, 0.1034, 0.9373], ["O", 0.4483, 0.9469, 0.1913], ["Al", 0.665, 0.4176, 0.7619], ["Al", 0.5944, 0.7361, 0.9756], ["Al", 0.6528, 0.7515, 0.4889], ["Al", 0.4478, 0.1177, 0.2237], ["Al", 0.4169, 0.7761, 0.4789], ["Ge", 0.8241, 0.5413, 0.9943], ["Al", 0.6085, 0.9756, 0.8271], ["Al", 0.2721, 0.4921, 0.1381], ["O", 0.8855, 0.8582, 0.2291], ["Al", 0.7614, 0.3718, 0.3462], ["Al", 0.2297, 0.9845, 0.5559], ["O", 0.2903, 0.1303, 0.2078], ["Al", 0.4394, 0.4339, 0.6079], ["O", 0.1599, 0.1176, 0.9281], ["O", 0.3748, 0.9262, 0.5067], ["Al", 0.452, 0.9645, 0.0364], ["O", 0.159, 0.5364, 0.5141], ["O", 0.2271, 0.335, 0.1188], ["O", 0.384, 0.2774, 0.9351], ["O", 0.6126, 0.0775, 0.5801], ["Al", 0.9072, 0.0006, 0.1322], ["Al", 0.2188, 0.5078, 0.6604], ["O", 0.7663, 0.8887, 0.4843], ["O", 0.8705, 0.7295, 0.8048], ["O", 0.2041, 0.8999, 0.2665], ["O", 0.0908, 0.2277, 0.6872], ["Al", 0.8504, 0.6158, 0.4908], ["Al", 0.0964, 0.8605, 0.6954], ["O", 0.4653, 0.1202, 0.39], ["O", 0.9582, 0.2774, 0.4895], ["O", 0.9738, 0.6827, 0.4181], ["O", 0.2102, 0.7928, 0.0212], ["O", 0.4628, 0.291, 0.2579], ["O", 0.6022, 0.7471, 0.1627], ["O", 0.7505, 0.6874, 0.5971], ["Al", 0.1598, 0.0452, 0.2289], ["Al", 0.4651, 0.6464, 0.1526], ["O", 0.7472, 0.3259, 0.6514], ["O", 0.0738, 0.7067, 0.6651], ["O", 0.9067, 0.0644, 0.3028], ["O", 0.2901, 0.6921, 0.4314], ["O", 0.6778, 0.6029, 0.016], ["O", 0.1229, 0.5281, 0.779], ["Ge", 0.8109, 0.9647, 0.6187], ["O", 0.7676, 0.5228, 0.8165], ["Al", 0.546, 0.4041, 0.1841], ["Al", 0.9845, 0.614, 0.7587], ["Ge", 0.199, 0.7688, 0.1758], ["O", 0.8538, 0.9523, 0.9751], ["Al", 0.1109, 0.7023, 0.505], ["O", 0.8461, 0.3907, 0.0118], ["O", 0.7429, 0.9293, 0.7543], ["Al", 0.2372, 0.2482, 0.9846], ["O", 0.8127, 0.4674, 0.4557], ["O", 0.8448, 0.6145, 0.1595], ["O", 0.6951, 0.2554, 0.4092], ["O", 0.0793, 0.6803, 0.2032], ["O", 0.5745, 0.3526, 0.8671], ["O", 0.3959, 0.5499, 0.8519], ["O", 0.657, 0.1174, 0.8903], ["Ge", 0.2903, 0.5328, 0.4199], ["O", 0.5186, 0.7295, 0.5859], ["Al", 0.9544, 0.2105, 0.3352], ["Al", 0.9054, 0.881, 0.8393], ["Al", 0.6599, 0.2262, 0.5526], ["Al", 0.3506, 0.9137, 0.7939], ["O", 0.1291, 0.0973, 0.509], ["O", 0.5106, 0.2923, 0.5596], ["O", 0.2404, 0.4576, 0.2899], ["Al", 0.5704, 0.8768, 0.2541], ["Al", 0.8063, 0.9514, 0.3397], ["O", 0.3242, 0.9619, 0.9457], ["Al", 0.872, 0.3913, 0.5745], ["O", 0.3506, 0.757, 0.8001], ["O", 0.5787, 0.8973, 0.9606], ["Al", 0.4389, 0.2858, 0.4142], ["O", 0.333, 0.1199, 0.6025], ["O", 0.097, 0.1911, 0.2792], ["O", 0.4885, 0.1152, 0.0653], ["Al", 0.2275, 0.2334, 0.5734], ["Al", 0.7862, 0.3029, 0.1197], ["O", 0.5402, 0.8062, 0.3868], ["Al", 0.7371, 0.6623, 0.7505], ["O", 0.9489, 0.9244, 0.6831], ["O", 0.3541, 0.5771, 0.6333], ["Al", 0.9983, 0.1552, 0.5796], ["O", 0.9151, 0.1496, 0.8383], ["O", 0.6265, 0.2981, 0.083], ["Ge", 0.4643, 0.0594, 0.5358], ["O", 0.065, 0.8804, 0.8588], ["Al", 0.3119, 0.6758, 0.9324], ["O", 0.1169, 0.3317, 0.9149], ["O", 0.6005, 0.7097, 0.8147], ["O", 0.9675, 0.5716, 0.9271], ["Al", 0.1011, 0.4854, 0.9246], ["O", 0.5616, 0.5038, 0.683], ["O", 0.8338, 0.148, 0.0866], ["Al", 0.9362, 0.7099, 0.254], ["Al", 0.2305, 0.2789, 0.268], ["O", 0.3133, 0.6557, 0.1965], ["O", 0.4234, 0.4547, 0.4481], ["O", 0.2901, 0.366, 0.6458], ["Al", 0.0583, 0.2016, 0.8397], ["O", 0.0685, 0.9978, 0.1038], ["O", 0.5365, 0.5597, 0.254], ["O", 0.7027, 0.4396, 0.2254], ["O", 0.1367, 0.8575, 0.5302], ["O", 0.8495, 0.1045, 0.5748], ["Al", 0.4677, 0.6492, 0.7279]]}, "run_times": ["r²SCAN and HSE06 on the channel's crystal in our DFT code (4 atoms): 11 s on 16 vCPUs (Intel Xeon).", "melt and quench of the insulator on the channel with PET-MAD, 10 runs (307 atoms): 1,398 to 2,765 s each on 16 vCPUs (AMD EPYC).", "r²SCAN relaxation of the stack in our DFT code, 10 runs (397 atoms): 320 to 1,260 s each on 16 vCPUs (AMD EPYC, Intel Xeon).", "melt, quench and vibrations of the glass with PET-MAD, on its energy's gradient, 6 runs (125 atoms): 3,855 to 4,158 s each on 4 vCPUs (AMD EPYC).", "r²SCAN relaxation of the glass in our DFT code, 6 runs (125 atoms): 83 to 126 s each on 16 vCPUs (AMD EPYC).", "levels of the glass in our DFT code, once with HSE06 and twice with dielectric-dependent PBE0, 6 runs (125 atoms): 163 to 224 s each on 16 vCPUs (AMD EPYC)."]}